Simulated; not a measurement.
{"material": "amorphous SiO₂/largely crystalline HfO₂ with an oxide layer of 75% V and 25% La", "family": "dipole layers between amorphous silica and largely crystalline hafnia", "design": {"dopant": "La", "codopant": "V", "share": 75}, "added_cations_1e14_per_cm2": {"La": 1.81, "V": 5.44}, "method": "Learned potentials made this structure. NEP89 quenched the two films, and PET-MAD relaxed them, and then, with every mass set to 25 u, melted the middle of the stack at 5000 K, held it at 3200 K for 4.5 ps, cooled it to 1400 K in 9 ps and then to 100 K, and relaxed it. r²SCAN at 500 eV (PAW, Γ point, dipole correction) then relaxed it for up to 12 steps, towards 0.12 eV/Å. Atoms tagged 0 stayed where the potentials put them, and those tagged 2 moved as one body. The undoped stacks' and crystalline oxides' values were calculated beforehand in the DFT code, with the same PAW files. A threshold shift is the vacuum step of a blank, which is the same stack with a layer of HfO₂, less this stack's.", "check_against_measurements": "This method missed its check: for six elements, differences between mean shifts were 0.32 V off, where 0.25 was allowed and predicting no change gives 0.44. That supports a large change's direction, and not its size. The other quantities are unchecked. No measured shift was compared for V.", "limits": "There is no silicon channel, gate metal or fixed charge, and the layer was put at the interface by hand. The potentials have no explicit long-range electrostatics. PET-MAD's energies favour large dipoles more than r²SCAN's do, so it probably exaggerates differences between layers. The slab's free faces can set its gap. The melt's height is fixed by an assumed volume for each oxide, which the added thickness mostly repeats.", "note": "This is one small glass. Its step scatters from glass to glass by 0.6 to 1.2 V, depending on the layer, so only the mean of many is a prediction. A state's shares are as the DFT code divides it among the atoms, and another division would give other shares.", "zero_of_the_shifts": "The blank only adds HfO₂ to HfO₂, which should shift nothing, yet its vacuum step lies 0.26 ± 0.05 V from that of the stack with no layer, for an unknown cause. So the zero of these shifts is unsure by about that much, and those from the blank were mostly more negative than the measured ones.", "threshold_shift_of_all_cells_V": {"mean": -0.343, "standard_error": 0.073, "cells": 127, "mean_from_the_stack_with_no_layer": -0.077}, "r2SCAN": {"vacuum_step_hafnia_less_silica_eV": -0.371, "slab_gap_eV": 1.701, "highest_filled_state_shares": {"O": 0.94, "Si": 0.0, "Hf": 0.05, "La": 0.0, "V": 0.0}, "lowest_empty_state_shares": {"O": 0.26, "Si": 0.0, "Hf": 0.02, "La": 0.0, "V": 0.72}, "threshold_shift_V": -1.556, "largest_force_left_eV_per_angstrom": 0.114, "dopants": {"La": {"effective_coordination_number": 5.31, "oxygen_bond_angstrom": 2.423, "share_of_its_oxygens_on_Si": 0.17, "share_of_its_oxygens_on_Hf": 0.58}, "V": {"effective_coordination_number": 3.83, "oxygen_bond_angstrom": 1.706, "share_of_its_oxygens_on_Si": 0.26, "share_of_its_oxygens_on_Hf": 0.43}}, "Si_O_Si_bridges": 44, "oxygens_on_one_Si": 8, "O_O_bonds": 0}, "structure_from_the_learned_potentials": {"cell_angstrom": [10.5, 10.5, 30.0], "elements": "O O O O Si O O Si Si Si O O Si O O O O Si Si O O O O O Si Si O Si O O O O O Si Si Si O Si Si Si Si O O O O O O Si O O O O O O O O O O Si Si Si O O Si O O Si O O O Si O O O O O Hf O O Hf O O O O Hf O O O O O O O Hf O Hf O Hf O O Hf O O Hf Hf Hf Hf O Hf Hf O O Hf O O Hf O O O O O O Hf Hf O Hf O O O O O Hf Hf Hf O O Hf O Hf O O Hf O O O La O O O O V O O O O O O V V V La V O V O O O O O O O", "tags": "10110100000110001001000101100101011111111000110110010101111011101001000121111222212212211111221112221112111221121212212121112112121222221221122211111111111111111111111111", "positions_angstrom": [[2.54, 6.806, 10.273], [8.428, 9.501, 7.517], [1.164, 2.506, 9.779], [0.891, 5.996, 13.016], [6.46, 1.243, 6.04], [7.582, 1.786, 13.527], [7.334, 5.438, 5.757], [0.918, 10.482, 6.554], [5.293, 10.36, 8.285], [8.407, 6.592, 6.216], [3.147, 2.494, 6.123], [9.079, 4.754, 12.437], [6.553, 8.106, 11.195], [2.041, 4.934, 6.093], [6.105, 4.55, 8.007], [6.341, 0.931, 7.633], [5.358, 10.281, 9.872], [0.314, 2.493, 8.367], [7.405, 8.448, 8.212], [1.779, 9.486, 10.368], [0.814, 1.424, 7.277], [8.409, 8.034, 5.385], [5.873, 8.886, 7.824], [4.719, 5.235, 10.206], [0.693, 5.272, 6.961], [4.287, 2.098, 10.994], [5.438, 1.445, 11.937], [3.574, 0.929, 6.168], [9.287, 2.164, 8.76], [5.107, 2.708, 9.749], [3.861, 0.274, 7.644], [3.156, 3.111, 11.554], [2.281, 0.068, 5.656], [0.536, 9.332, 9.346], [2.41, 6.059, 13.614], [0.114, 4.969, 12.026], [10.019, 1.956, 14.45], [1.038, 6.58, 9.713], [9.056, 1.2, 10.131], [9.132, 1.175, 13.325], [2.436, 10.414, 11.486], [7.872, 6.982, 7.708], [10.147, 10.115, 5.606], [5.003, 0.852, 5.37], [6.623, 9.55, 11.973], [0.043, 7.849, 9.739], [0.218, 3.897, 7.626], [6.289, 0.34, 11.076], [1.449, 1.068, 12.082], [9.927, 5.966, 6.19], [1.153, 6.205, 8.189], [5.002, 7.671, 10.954], [7.592, 0.254, 5.38], [3.119, 9.628, 12.725], [3.555, 4.084, 8.134], [7.48, 1.0, 10.242], [3.358, 0.862, 10.551], [8.601, 4.722, 17.373], [1.617, 2.518, 11.356], [6.264, 4.364, 6.375], [3.955, 6.438, 10.967], [9.903, 10.382, 9.761], [0.273, 5.402, 10.501], [4.898, 4.13, 9.048], [9.408, 1.504, 11.726], [6.743, 2.852, 5.926], [3.355, 4.049, 6.508], [0.772, 3.531, 12.256], [0.94, 9.397, 7.758], [4.732, 4.597, 5.82], [8.635, 9.6, 5.907], [7.415, 8.316, 9.833], [4.517, 9.576, 22.814], [10.111, 8.689, 16.945], [8.392, 4.533, 20.774], [8.038, 2.362, 18.922], [9.722, 4.406, 19.294], [7.286, 0.83, 24.574], [1.988, 9.574, 22.608], [0.746, 2.577, 24.196], [7.286, 7.832, 24.586], [3.087, 9.471, 18.696], [7.285, 4.325, 24.58], [4.842, 4.33, 24.623], [4.345, 4.218, 19.193], [4.842, 7.824, 24.625], [4.521, 2.579, 22.809], [8.306, 7.741, 21.058], [0.736, 0.583, 20.195], [0.739, 0.938, 17.22], [3.201, 4.11, 20.896], [3.092, 0.95, 21.015], [5.991, 2.577, 24.203], [9.764, 9.576, 22.817], [9.521, 0.91, 19.162], [0.807, 8.135, 20.068], [6.77, 2.47, 20.557], [4.844, 0.829, 24.625], [7.237, 6.085, 22.625], [5.989, 9.576, 24.206], [0.78, 3.774, 16.77], [5.799, 4.344, 20.687], [1.757, 2.506, 20.549], [0.74, 6.077, 24.199], [2.242, 9.639, 20.44], [9.848, 7.935, 18.74], [8.76, 9.543, 19.253], [3.403, 7.827, 23.094], [5.985, 6.078, 24.206], [5.934, 5.554, 18.565], [2.748, 2.244, 16.04], [8.65, 7.828, 23.107], [0.23, 6.054, 18.831], [7.235, 9.578, 22.621], [6.946, 6.231, 20.575], [4.52, 6.079, 22.806], [10.098, 4.331, 24.627], [8.667, 0.717, 17.073], [2.039, 7.83, 24.572], [5.961, 0.729, 20.815], [9.766, 6.08, 22.813], [1.849, 6.235, 20.363], [7.046, 9.582, 20.451], [3.109, 7.803, 21.031], [3.406, 4.328, 23.091], [6.691, 6.93, 16.432], [6.275, 10.089, 18.403], [1.992, 2.579, 22.608], [8.503, 0.956, 20.95], [2.039, 4.324, 24.565], [10.042, 10.322, 15.817], [3.408, 0.827, 23.091], [8.654, 4.329, 23.106], [10.099, 0.828, 24.626], [9.768, 2.581, 22.813], [0.744, 9.574, 24.198], [8.107, 6.766, 18.797], [8.656, 0.828, 23.103], [2.039, 0.825, 24.562], [2.559, 4.763, 14.586], [6.716, 1.298, 17.558], [1.99, 6.083, 22.612], [10.097, 7.825, 24.63], [7.241, 2.583, 22.619], [4.642, 8.19, 18.073], [1.417, 9.928, 14.987], [2.716, 2.781, 18.696], [7.207, 3.031, 15.941], [5.538, 2.551, 18.708], [7.263, 5.892, 17.531], [5.872, 7.914, 20.16], [2.508, 7.389, 14.498], [0.191, 2.669, 18.997], [3.57, 6.024, 12.493], [4.24, 4.32, 16.806], [6.703, 4.572, 13.597], [6.388, 2.256, 14.707], [3.588, 3.642, 15.477], [2.797, 9.142, 14.465], [9.463, 3.996, 15.308], [7.778, 5.719, 13.22], [9.183, 10.184, 13.963], [1.543, 2.426, 17.393], [3.247, 5.968, 18.974], [8.581, 6.119, 14.617], [5.944, 0.929, 15.62], [4.779, 3.023, 14.397], [3.983, 9.339, 15.547], [7.24, 7.022, 12.156], [0.718, 4.412, 20.686]]}, "structure_after_r2SCAN": {"cell_angstrom": [10.5, 10.5, 30.0], "elements": "O O O O Si O O Si Si Si O O Si O O O O Si Si O O O O O Si Si O Si O O O O O Si Si Si O Si Si Si Si O O O O O O Si O O O O O O O O O O Si Si Si O O Si O O Si O O O Si O O O O O Hf O O Hf O O O O Hf O O O O O O O Hf O Hf O Hf O O Hf O O Hf Hf Hf Hf O Hf Hf O O Hf O O Hf O O O O O O Hf Hf O Hf O O O O O Hf Hf Hf O O Hf O Hf O O Hf O O O La O O O O V O O O O O O V V V La V O V O O O O O O O", "tags": "10110100000110001001000101100101011111111000110110010101111011101001000121111222212212211111221112221112111221121212212121112112121222221221122211111111111111111111111111", "positions_angstrom": [[2.567, 6.846, 10.225], [8.428, 9.501, 7.517], [1.173, 2.518, 9.766], [0.946, 6.156, 12.762], [6.46, 1.243, 6.04], [7.716, 2.129, 13.518], [7.334, 5.438, 5.757], [0.918, 10.482, 6.554], [5.293, 10.36, 8.285], [8.407, 6.592, 6.216], [3.147, 2.494, 6.123], [9.075, 4.906, 12.351], [6.566, 8.197, 11.169], [2.041, 4.934, 6.093], [6.105, 4.55, 8.007], [6.341, 0.931, 7.633], [5.354, 10.322, 9.868], [0.314, 2.493, 8.367], [7.405, 8.448, 8.212], [1.77, 9.555, 10.346], [0.814, 1.424, 7.277], [8.409, 8.034, 5.385], [5.873, 8.886, 7.824], [4.72, 5.255, 10.191], [0.693, 5.272, 6.961], [4.275, 2.151, 11.019], [5.446, 1.51, 11.958], [3.574, 0.929, 6.168], [9.287, 2.164, 8.76], [5.111, 2.725, 9.766], [3.861, 0.274, 7.644], [3.136, 3.166, 11.545], [2.281, 0.068, 5.656], [0.525, 9.346, 9.346], [2.392, 6.217, 13.489], [0.119, 5.036, 11.941], [10.154, 2.026, 14.332], [1.059, 6.591, 9.702], [9.044, 1.208, 10.105], [9.168, 1.296, 13.263], [2.422, 10.471, 11.473], [7.872, 6.982, 7.708], [10.147, 10.115, 5.606], [5.003, 0.852, 5.37], [6.6, 9.626, 11.965], [0.065, 7.859, 9.759], [0.218, 3.897, 7.626], [6.27, 0.405, 11.065], [1.446, 1.123, 12.076], [9.927, 5.966, 6.19], [1.153, 6.205, 8.189], [5.045, 7.731, 10.836], [7.592, 0.254, 5.38], [3.108, 9.677, 12.698], [3.555, 4.084, 8.134], [7.468, 1.051, 10.242], [3.375, 0.905, 10.564], [8.582, 5.021, 17.137], [1.594, 2.573, 11.352], [6.264, 4.364, 6.375], [3.994, 6.509, 10.91], [9.865, 10.37, 9.747], [0.288, 5.361, 10.39], [4.898, 4.13, 9.048], [9.433, 1.569, 11.662], [6.743, 2.852, 5.926], [3.355, 4.049, 6.508], [0.74, 3.594, 12.231], [0.94, 9.397, 7.758], [4.732, 4.597, 5.82], [8.635, 9.6, 5.907], [7.46, 8.388, 9.827], [4.578, 10.159, 22.553], [10.035, 9.119, 17.024], [8.422, 5.009, 20.587], [7.926, 2.769, 18.639], [9.766, 5.045, 19.107], [7.347, 1.413, 24.313], [2.049, 10.157, 22.347], [0.807, 3.159, 23.935], [7.346, 8.415, 24.324], [2.974, 10.012, 18.421], [7.346, 4.908, 24.319], [4.903, 4.913, 24.361], [4.349, 4.736, 18.886], [4.903, 8.407, 24.364], [4.582, 3.161, 22.548], [8.434, 8.274, 20.736], [0.736, 1.186, 19.956], [0.653, 1.367, 17.088], [3.226, 4.728, 20.619], [3.109, 1.528, 20.745], [6.052, 3.16, 23.942], [9.825, 10.159, 22.556], [9.506, 1.47, 18.895], [0.794, 8.69, 20.053], [6.792, 2.994, 20.334], [4.905, 1.412, 24.364], [7.298, 6.668, 22.364], [6.05, 10.159, 23.945], [0.755, 4.099, 16.354], [5.83, 4.918, 20.362], [1.747, 3.061, 20.308], [0.801, 6.66, 23.938], [2.226, 10.223, 20.198], [9.741, 8.441, 18.884], [8.682, 10.157, 19.066], [3.464, 8.41, 22.833], [6.046, 6.66, 23.945], [5.876, 6.093, 18.122], [2.798, 2.514, 15.923], [8.711, 8.411, 22.846], [0.336, 6.648, 18.694], [7.296, 10.161, 22.36], [6.95, 6.683, 20.349], [4.581, 6.662, 22.545], [10.159, 4.913, 24.366], [8.6, 1.184, 16.814], [2.1, 8.413, 24.311], [5.973, 1.27, 20.599], [9.827, 6.663, 22.552], [1.929, 6.772, 20.148], [6.994, 10.102, 20.221], [3.193, 8.379, 20.726], [3.467, 4.911, 22.83], [7.113, 7.401, 16.134], [6.17, 10.474, 18.247], [2.053, 3.162, 22.347], [8.548, 1.613, 20.722], [2.1, 4.907, 24.304], [10.007, 10.596, 15.758], [3.468, 1.41, 22.83], [8.714, 4.912, 22.844], [10.16, 1.411, 24.364], [9.829, 3.163, 22.552], [0.805, 10.157, 23.937], [8.237, 6.963, 18.666], [8.717, 1.411, 22.842], [2.1, 1.408, 24.301], [2.512, 4.872, 14.384], [6.608, 1.698, 17.413], [2.05, 6.666, 22.351], [10.158, 8.408, 24.368], [7.302, 3.166, 22.358], [4.525, 8.639, 17.942], [1.407, 10.08, 14.961], [2.648, 3.374, 18.438], [6.89, 3.223, 15.867], [5.456, 3.007, 18.512], [7.357, 6.295, 17.267], [5.931, 8.361, 19.975], [2.406, 7.513, 14.428], [0.137, 3.268, 18.703], [3.642, 6.207, 12.462], [4.273, 4.652, 16.506], [7.03, 4.953, 13.981], [6.29, 2.358, 14.55], [3.622, 3.847, 15.248], [2.748, 9.251, 14.432], [9.175, 3.951, 15.154], [8.018, 6.045, 13.28], [9.093, 10.327, 13.92], [1.475, 2.868, 17.172], [3.259, 6.503, 18.673], [9.098, 6.451, 14.441], [5.868, 1.027, 15.423], [4.801, 3.224, 14.101], [3.969, 9.415, 15.487], [7.255, 7.16, 12.159], [0.726, 4.942, 20.49]]}, "run_times": ["melt and quench of 2 cells with the learned potential PET-MAD, 64 runs (170 atoms): 3,049 to 9,246 s each on 4 vCPUs (AMD EPYC).", "r²SCAN relaxation, 128 runs (170 atoms): 120 to 1,245 s each on 16 vCPUs (AMD EPYC, Intel Xeon).", "HSE06 single point, 4 runs (170 atoms): 857 to 1,393 s each on 16 vCPUs (AMD EPYC, Intel Xeon)."]}